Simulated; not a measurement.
{"formula": "Li2PaCl6", "space_group": "P4_2/mnm", "property": "band gap", "method": {"name": "HSE06, without phonons or spin–orbit coupling", "program": "dft", "known_error": "We have no test on such magnets, and in our tests on four magnetic dioxides of actinides HSE06 missed the measured gap by 0.3 eV on average."}, "notes": ["The least direct gap is taken within one spin.", "Spin–orbit coupling, which is left out, splits a partly filled f shell, and may change this gap markedly.", "The remaining notes are on the crystal's structure and ground state.", "Few compounds of Pa have been made, so a missing competing phase is likelier than usual.", "A partly filled 5f shell has several states in r²SCAN, and a calculation can end in one that is up to 0.1 eV per atom above the lowest, with another gap and another ranking of the magnetic orders.", "r²SCAN puts the filled 5f levels of protactinium too high and the empty ones too low, so the real gap may be much wider than r²SCAN's, as it was by 1.5 to 2 eV in our tests of three dioxides.", "r²SCAN can choose the wrong magnetic order, or give one to a crystal that really has none."], "caution": "The crystal's structure or ground state is in some doubt; see the notes after the results.", "structure": {"cell": {"a": 6.207, "c": 11.594}, "sites": [["Li", "4e", 0, 0, 0.3344], ["Pa", "2a", 0, 0, 0], ["Cl", "4f", 0.3041, 0.3041, 0], ["Cl", "8j", 0.2982, 0.2982, 0.3297]], "relaxed_in": "r²SCAN", "starting_structure": "a calculated one from the Open Quantum Materials Database"}, "values": {"band_gap_eV": 3.43, "gap_type": "indirect, but nearly direct", "valence_top_at": "Γ", "conduction_bottom_at": "A", "least_direct_gap_eV": 3.45, "least_direct_gap_at": "A", "band_gap_with_spin_orbit_eV": null}, "ground_state": {"method": "r²SCAN", "program": "dft", "energy_above_hull_meV_per_atom": 0, "band_gap_eV": 1.3, "band_gap_with_spin_orbit_eV": 1.08, "magnetic_order": "ferromagnetic", "kind_of_order_is_decided_in_this_method": false}, "notes_on_the_results": {"notes": ["Both edges belong to the majority spin.", "HSE06 with spin–orbit coupling isn't set up here for magnets. The change that the coupling makes in r²SCAN would leave a gap of 3.21 eV, but what it does to this partly filled shell there needn't hold in HSE06.", "The remaining notes are on the crystal's structure and ground state.", "The ground state's moments on protactinium are the spins alone, without the orbital moments that spin–orbit coupling brings. The real moments on protactinium, and their order, may be quite different, or they may vanish.", "The magnetic order is undecided, since the lowest states are too close to rank with confidence."]}, "run_times": {"this_property": ["HSE06 single point with band energies, 2 runs (18 atoms, 18 k-points, bands at 8 k-points, spin-polarised): 3.1 to 4.0 min each on 16 vCPUs (AMD EPYC).", "PBEsol+U single point, 2 runs (18 atoms, 8 k-points, spin-polarised): 11 s each on 4 vCPUs (Intel Xeon).", "PBEsol+U search for the lowest filling of the orbitals (18 atoms, 8 k-points, spin-polarised, light settings): 41 s on 4 vCPUs (Intel Xeon).", "Together these used 2.0 vCPU-hours."]}}